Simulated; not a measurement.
{"formula": "C17H15NO5", "space_group": "P-1", "property": "relaxed structure and formation energy", "method": {"name": "r²SCAN+rVV10", "program": "dft", "known_error": "On molecular and organic crystals with hydrogen in our tests, none with a Hubbard U, it put 14 formation energies 0.1 eV per atom below their measured enthalpies, and made volumes 5% too small, on average. Its competing phases and elements may have used any of our builds. Put on one zero, their energies agreed within 0.13 meV per atom in nine of ten, but about one magnetic run in fifty ended in another state."}, "notes": ["The hull is built from a list of measured and predicted phases of these elements, in the same method. Most of those were relaxed by a learned potential and then loosely by DFT, which in a few left the potential's cell as it was.", "The formation energy leaves out zero-point energy, which matters with so much hydrogen.", "The cohesive energy is relative to free atoms, and not to free molecules.", "An organic compound can lie far above the hull and still keep, since its bonds change only over high barriers.", "The groups are judged by their atoms' distances, and leave out bonds to metals.", "A label such as C1 counts that element's sites, in the structure's order.", "The formation energy is relative to graphite, H₂ molecules, O₂ molecules and N₂ molecules.", "Our list of phases has no other structure of this formula, so none was compared.", "In a crystal of molecules, the gap in r²SCAN+rVV10 was typically 35 to 45% narrower than by G₀W₀ in our tests."], "structure": {"cell": {"a": 6.784, "b": 10.418, "c": 10.773, "alpha": 68.12, "beta": 78.65, "gamma": 79.24}, "sites": [["C", "2i", 0.0348, 0.3353, 0.009], ["C", "2i", 0.0759, 0.1835, 0.0068], ["C", "2i", 0.1898, 0.3373, 0.2188], ["C", "2i", 0.1888, 0.3847, 0.8773], ["C", "2i", 0.2131, 0.3007, 0.0966], ["C", "2i", 0.2351, 0.5035, 0.3079], ["C", "2i", 0.2303, 0.2327, 0.8749], ["C", "2i", 0.2425, 0.9676, 0.503], ["C", "2i", 0.2403, 0.1946, 0.754], ["C", "2i", 0.2452, 0.0463, 0.5812], ["C", "2i", 0.2513, 0.1486, 0.0937], ["C", "2i", 0.2891, 0.8236, 0.5552], ["C", "2i", 0.2952, 0.9797, 0.712], ["C", "2i", 0.3408, 0.7562, 0.6851], ["C", "2i", 0.3451, 0.8343, 0.7628], ["C", "2i", 0.3649, 0.3506, 0.9639], ["C", "2i", 0.4061, 0.198, 0.9617], ["H", "2i", 0.0395, 0.8831, 0.9773], ["H", "2i", 0.113, 0.6095, 0.9695], ["H", "2i", 0.0761, 0.5084, 0.3524], ["H", "2i", 0.0927, 0.2204, 0.7177], ["H", "2i", 0.1641, 0.4782, 0.7894], ["H", "2i", 0.2003, 0.0184, 0.4028], ["H", "2i", 0.2064, 0.1578, 0.5393], ["H", "2i", 0.2761, 0.0545, 0.1807], ["H", "2i", 0.2848, 0.6062, 0.2683], ["H", "2i", 0.3268, 0.4329, 0.3845], ["H", "2i", 0.3539, 0.2469, 0.6718], ["H", "2i", 0.3735, 0.6439, 0.7242], ["H", "2i", 0.3809, 0.7853, 0.8651], ["H", "2i", 0.4791, 0.4181, 0.9474], ["H", "2i", 0.4456, 0.8581, 0.0579], ["O", "2i", 0.1081, 0.2703, 0.3291], ["O", "2i", 0.2292, 0.803, 0.361], ["O", "2i", 0.263, 0.4569, 0.1944], ["O", "2i", 0.2979, 0.0459, 0.797], ["O", "2i", 0.3049, 0.6136, 0.527], ["N", "2i", 0.2733, 0.7417, 0.4766]], "relaxed_in": "r²SCAN+rVV10", "before_relaxation": {"source": "a measured one from the Crystallography Open Database", "space_group": "P-1", "cell": {"a": 6.985, "b": 10.511, "c": 10.85, "alpha": 68.41, "beta": 78.65, "gamma": 80.14}, "sites": [["C", "2i", 0.0438, 0.3303, 0.0101], ["C", "2i", 0.0829, 0.1798, 0.0088], ["C", "2i", 0.1918, 0.3361, 0.2185], ["C", "2i", 0.1946, 0.3787, 0.8797], ["C", "2i", 0.2147, 0.2979, 0.0971], ["C", "2i", 0.2326, 0.5068, 0.3022], ["C", "2i", 0.2341, 0.228, 0.8779], ["C", "2i", 0.2421, 0.9634, 0.5072], ["C", "2i", 0.2442, 0.1897, 0.7572], ["C", "2i", 0.2462, 0.042, 0.585], ["C", "2i", 0.2518, 0.1475, 0.0949], ["C", "2i", 0.2876, 0.8226, 0.559], ["C", "2i", 0.2951, 0.9775, 0.7135], ["C", "2i", 0.3392, 0.7568, 0.686], ["C", "2i", 0.3437, 0.8349, 0.7632], ["C", "2i", 0.3637, 0.347, 0.9657], ["C", "2i", 0.4031, 0.1959, 0.9642], ["H", "2i", 0.0186, 0.8803, 0.9761], ["H", "2i", 0.086, 0.6211, 0.9729], ["H", "2i", 0.095, 0.5189, 0.3344], ["H", "2i", 0.1179, 0.2131, 0.7255], ["H", "2i", 0.1738, 0.4618, 0.8019], ["H", "2i", 0.2091, 0.0052, 0.4212], ["H", "2i", 0.2165, 0.1371, 0.5515], ["H", "2i", 0.2723, 0.064, 0.1725], ["H", "2i", 0.2858, 0.5932, 0.2727], ["H", "2i", 0.299, 0.4411, 0.373], ["H", "2i", 0.3416, 0.2375, 0.6857], ["H", "2i", 0.3703, 0.6618, 0.7186], ["H", "2i", 0.3792, 0.7926, 0.8485], ["H", "2i", 0.4652, 0.4073, 0.9501], ["H", "2i", 0.4672, 0.8527, 0.0527], ["O", "2i", 0.1164, 0.2697, 0.3282], ["O", "2i", 0.2271, 0.7989, 0.3666], ["O", "2i", 0.26, 0.457, 0.191], ["O", "2i", 0.2984, 0.0435, 0.7994], ["O", "2i", 0.3073, 0.614, 0.5286], ["N", "2i", 0.273, 0.7398, 0.4796]]}}, "values": {"formation_energy_eV_per_atom": -0.039, "energy_above_hull_meV_per_atom": 440, "cohesive_energy_eV_per_atom": 4.91, "band_gap_eV": 2.65, "gap_is_direct": true, "least_direct_gap_eV": 2.65, "density_g_per_cm3": 1.51, "volume_Å3_per_atom": 9.04, "magnetic_order": "none", "covalent_groups_of_non_metals_per_formula_unit": {"C17H15NO5": 1}, "dimensions_of_bonding": 0, "is_polar": false, "nearest_neighbours_Å": {"C–H": 1.08, "C–O": 1.21, "O–N": 1.23, "C–C": 1.37}, "neighbours": {"C1, C2, C4, C11, C16 and C17": "1 H at 1.09 Å and 3 C at 1.56 to 1.59 Å", "C3": "2 O at 1.21 and 1.34 Å and 1 C at 1.47 Å", "C5 and C7": "4 C at 1.47 to 1.59 Å", "C6": "3 H at 1.09 Å and 1 O at 1.44 Å", "C8, C10, C14 and C15": "1 H at 1.08 Å and 2 C at 1.37 to 1.40 Å (C–C–C 119 to 120°)", "C9": "2 H at 1.10 Å (109° apart), 1 O at 1.44 Å and 1 C at 1.48 Å (O–C–C 106°)", "C12": "2 C at 1.39 Å and 1 N at 1.44 Å", "C13": "1 O at 1.34 Å and 2 C at 1.40 Å", "H1, H2, H3, H4, H5, H6, H7, H8, H9, H10, H11, H12, H13, H14 and H15": "1 C at 1.08 to 1.10 Å", "O1": "1 C at 1.21 Å", "O2 and O5": "1 N at 1.23 to 1.24 Å", "O3 and O4": "2 C at 1.34 to 1.44 Å (116 to 119° apart)", "N": "2 O at 1.23 and 1.24 Å (123° apart) and 1 C at 1.44 Å"}, "lowest_mixture_of_other_formulas": [{"formula": "C", "share_of_atoms": 0.434}, {"formula": "H2O", "space_group": "R-3", "share_of_atoms": 0.316, "formation_energy_eV_per_atom": -1.067, "structure_is_from": "the Materials Project"}, {"formula": "NH3·H2O", "space_group": "Pbca", "share_of_atoms": 0.184, "formation_energy_eV_per_atom": -0.675}, {"formula": "CH4", "space_group": "I-43m", "share_of_atoms": 0.066, "formation_energy_eV_per_atom": -0.258, "structure_is_from": "the Materials Project"}], "energy_above_that_mixture_meV_per_atom": 440}, "measured": ["Measured at 130 K: a = 6.985 Å, b = 10.511 Å, c = 10.850 Å, α = 68.41°, β = 78.65° and γ = 80.14° (Harris et al., Organic & biomolecular chemistry, 2013; COD 7152910). The relaxed volume is 4.8% smaller. In the measured cell, the relaxed fractional coordinates put every atom but H within 0.08 Å of its measured place, and every H within 0.24 Å. A measured place of H is often rough, above all where it was found with X-rays, which hardly see H and put it too near the atom that it is bonded to."], "notes_on_the_results": {"notes": ["DFT reaches this structure both by itself and after a learned potential has taken the relaxation's first steps. No distortion of lower symmetry was looked for, except any that an order of spins or orbitals brings, so the crystal may be unstable against one.", "The strongest bonds, judged by their lengths, form separate C₁₇H₁₅O₅N groups, and the shortest contact between those is H–H at 2.25 Å. Between atoms other than H it is C–O at 2.92 Å.", "No moments survive from a start with parallel spins.", "The band gap is direct, at the zone-boundary point k = (0.5, 0.5, 0). The conduction bands are as low at the zone-boundary point k = (0.5, 0.5, 0.5), to within 0.01 eV. Here k is in the reciprocal axes of the conventional cell."]}, "run_times": {"relaxation_and_ground_state": ["The learned potential PET-MAD, first guess at the structure, which DFT may not use (76 atoms): 55 s on 4 vCPUs (AMD EPYC).", "r²SCAN+rVV10 single point, 2 runs (76 atoms, 18 k-points, spin-polarised): 15 to 31 s each on 16 vCPUs.", "r²SCAN+rVV10 relaxation, 4 runs (76 atoms): from 13 s (18 k-points, 2 steps) to 82 s (18 k-points, 14 steps) on 16 vCPUs, summing to 3.1 min.", "r²SCAN+rVV10 single point with band energies, 2 runs (76 atoms, 18 k-points): 24 s (bands at 45 k-points) and 49 s (bands at 83 k-points) on 16 vCPUs (Intel Xeon).", "Together these used 85 vCPU-minutes."]}}